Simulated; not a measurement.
{"formula": "Sc6Sn2Si", "space_group": "P-62m", "property": "Mössbauer parameters", "of": {"nucleus": "119Sn"}, "method": {"name": "r²SCAN", "program": "dft", "known_error": "In our tests its isomer shifts missed 27 measured ones by 0.12 mm/s on average, and its splittings were typically a quarter off, and too large for tin(II)."}, "notes": ["The parameters are for atoms at rest. Velocities are for the γ ray of 23.87 keV. The splitting has the sign of eQVzz, for the excited level's tabulated quadrupole moment Q of −132 mb (Stone, IAEA, INDC(NDS)-0833, 2021).", "The hyperfine field rests on the calculated magnetic order, leaves out its orbital and dipolar parts, and isn't given as a value. At Sb in Pd₂MnSb it was 15% too large (Phys. Rev. C 13, OSTI 7362589).", "The isomer shift is against CaSnO₃ or SnO₂, from the density at the nucleus by a straight line that is fitted to the measured shifts of 27 sites. How well it ranks similar crystals hasn't been tested.", "Spin–orbit coupling is left out, which can move the gradients at and beside Sn. In our tests it moved some heavy elements' by next to nothing, and Bi's in Bi₂Se₃ by over half.", "The gradients are those of the magnetic state, whose order, uneven filling of the orbitals or slight distortion can give a site a gradient or an asymmetry that the structure's symmetry forbids.", "The remaining notes are on the crystal's structure and ground state.", "r²SCAN can give a metal moments that are too large, or that the real one lacks, and can choose the wrong order."], "values": {"sites": {"Sn": {"isomer_shift_mm_per_s": 1.75, "quadrupole_splitting_mm_per_s": -0.61, "Vzz_1e21_V_per_m2": 7.38, "asymmetry": 0, "Vzz_axis": "along c", "contact_hyperfine_field_T": null}}}, "structure": {"cell": {"a": 7.64, "c": 4.035}, "sites": [["Sc", "3f", 0.2427, 0, 0], ["Sc", "3g", 0.5995, 0, 0.5], ["Sn", "2c", "1/3", "2/3", 0], ["Si", "1b", 0, 0, 0.5]], "relaxed_in": "r²SCAN", "starting_structure": "a calculated one from the Alexandria database"}, "ground_state": {"method": "r²SCAN", "program": "dft", "energy_above_hull_meV_per_atom": 5, "magnetic_order": "ferromagnetic"}, "notes_on_the_results": {"notes": ["At Sn the calculation gives a contact hyperfine field of −14.6 T, counted as positive along the crystal's net spin moment.", "By Löwdin's projections, Sn's valence shell holds 1.43 s and 3.57 p electrons, of which the p orbital along the axis of Vzz holds 1.13 electrons, and the two across it 1.22 each on average. These counts move charge from anions to cations, so they compare only between sites with like neighbours, and to about 0.03 electron. In our tests an imbalance of under 0.2 electron followed the gradient poorly. In a few test crystals an s electron was worth about +3.6 mm/s of shift, and a p electron −0.4."]}, "run_times": {"this_property": ["r²SCAN single point with electric field gradients, 2 runs (9 atoms, spin-polarised): 57 s (1,296 k-points) and 94 s (2,420 k-points) on 16 vCPUs (AMD EPYC).", "r²SCAN single point (9 atoms, 588 k-points, spin-polarised): 1.9 min on 4 vCPUs (AMD EPYC).", "Together these used 48 vCPU-minutes."]}}